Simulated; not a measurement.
{"formula": "SrZnAsF", "space_group": "P4/nmm", "property": "point defect", "of": {"defect": "O on F's site"}, "method": {"name": "r²SCAN supercell at one k-point, searched from several starting structures in PBEsol, relaxed in VASP, given its energies by single points in our DFT code, corrected for its size, and set against HSE06's band edges", "program": "VASP 6.6.1 for the supercells' structures, with our DFT code for their energies, our DFT code for the band edges and the permittivity, and pydefect 0.10.1 for the correction", "known_error": "Twenty-four acceptors' levels were 0.26 eV from measured ones on average, and mostly too deep; formation energies were 0.5 eV off for Schottky and Frenkel pairs, nearly all in halides, and a like calculation of neutral oxygen vacancies was 0.8 eV off. All those tests but the oxygen vacancies' had VASP's energies for the supercells, and not our DFT code's. The cells weren't relaxed again in our DFT code, which would usually change the energies only slightly."}, "notes": ["Charges from +1 to −1 were calculated, in a supercell of 64 atoms whose images lie 11.6 Å apart. There, at one mean-value k-point, away from Γ, VASP relaxed eight defect structures with PBEsol, and then, with r²SCAN, the best at each charge that the defect held. A relaxation stops, often at its first step in the second functional, once it is predicted to gain under 4 meV more in the first or 8 meV in the second, and that gain is counted. One that runs out of steps may have up to 50 meV left. The size correction (after Kumagai and Oba) uses a static permittivity of 13.1 to 17.0 by axis.", "Only the nearest neighbours are listed, so longer bonds may be left out."], "values": {"host_band_gap_eV": 1.5, "stable_charges": [0, -1], "transition_levels": [{"charges": "0/-1", "above_valence_band_eV": 0.04, "below_conduction_band_eV": 1.46, "kind": "shallow acceptor"}], "formation_energy_with_fermi_level_at_valence_band_top_eV": {"0": 0.58, "-1": 0.62}, "formation_energy_with_fermi_level_in_mid_gap_eV": -0.13, "growth_for_these_energies": {"favours_the_defect": "most", "chemical_potentials_from_elements_at_0_K_eV": {"O": -2.97, "F": -4.94}, "in_equilibrium_with": ["solid SrZn₂As₂ from the Materials Project", "solid SrO from the Materials Project", "solid Sr₅(AsO₄)₃F from the Materials Project", "solid Sr₂Zn₃As₂O₂ from the Materials Project"]}}, "structure": {"origin_choice": 2, "cell": {"a": 4.099, "c": 9.124}, "sites": [["Sr", "2c", 0.25, 0.25, 0.3468], ["Zn", "2a", 0.75, 0.25, 0], ["As", "2c", 0.25, 0.25, 0.8318], ["F", "2b", 0.75, 0.25, 0.5]], "relaxed_in": "r²SCAN", "starting_structure": "a calculated one from the Materials Project"}, "ground_state": {"method": "r²SCAN", "program": "our DFT code", "energy_above_hull_meV_per_atom": 0, "magnetic_order": "none"}, "notes_on_the_results": {"notes": ["Aligned by the mean electrostatic potential, HSE06's valence-band top lies 0.22 eV below r²SCAN's, and its conduction-band bottom 0.21 eV above r²SCAN's, whose gap is 1.07 eV with the supercell's settings. Unless it is said below, a deep level stays put while those edges move, so its depth changes by that edge's shift.", "The formation energies and levels are from single points in our DFT code with r²SCAN, at the same k-point, on the structures that VASP relaxed: the perfect cell's and the defect's at a charge of −1. The elements' energies are our DFT code's too, as the chemical potentials are. The structures, the spins, the orbitals that decide which states count and the band masses are VASP's. So are r²SCAN's own gap and band edges above.", "The level (0/−1) is shallow: no deeper state of its hole was found by a search that began in PBEsol, and a hydrogen-like model with a calculated band mass of 0.73 free-electron masses binds it by roughly 0.04 eV.", "At a charge of −1, it has 4 Sr at 2.34 Å and 4 F at 2.99 Å, where F had 4 Sr at 2.48 Å and 4 F at 2.90 Å.", "F₂ and O₂ are taken as no richer than at 1000 K and 1 bar, and all else is at 0 K. With the Fermi level less than 0.88 eV below the conduction-band bottom its energy is below zero, so it would form until it had pushed the Fermi level back.", "The remaining notes are on the crystal's structure and ground state.", "At its size, the gap in r²SCAN is typically 20 to 40% too narrow, by our tests, and can be under half the real one."]}, "run_times": {"this_property": ["Our DFT code, r²SCAN single point, 3 runs: from 6 s (8 atoms, 64 k-points) to 38 s (64 atoms, 1 k-point) on 4 vCPUs, summing to 75 s.", "Our DFT code, HSE06 single point (8 atoms, 147 k-points): 24 s on 16 vCPUs (AMD EPYC).", "Our DFT code, r²SCAN single point with band energies (8 atoms, 128 k-points, bands at 4 k-points): 12 s on 4 vCPUs (Intel Xeon).", "Our DFT code, r²SCAN DFPT Γ-point phonons, permittivity and Born charges with their ground state (8 atoms, 144 k-points, 1,152-point k-mesh for the density and further k-points of its own for the field's response): 74 s on 16 vCPUs (AMD EPYC).", "pydefect, finite-size charge corrections, 7 runs: 2 to 3 s each on 4 vCPUs (Intel Xeon), summing to 15 s.", "Its runs, timed or not, include those on the perfect crystal, and any on an element, but not those behind its hull of competing phases."]}}